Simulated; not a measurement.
{"formula": "Ag2SeO3", "space_group": "P2_1/c", "property": "spin–orbit splittings at the band edges", "method": {"name": "r²SCAN with spin–orbit coupling", "program": "dft", "known_error": "In our tests on 11 semiconductors with no atom heavier than tellurium, r²SCAN's split-off energies were typically 5% under the measured ones (in Carrier and Wei, arXiv:cond-mat/0403409), while its gaps are usually too narrow, and its spin splittings have had only one test against measurement (Sakano et al., arXiv:1205.3005)."}, "notes": ["The bands, and so the gap, were made self-consistent with spin–orbit coupling, with no atom moved.", "The crystal has an inversion, which with time reversal keeps every level twofold, so no band's spins are split.", "Coordinates of k are in the reciprocal axes of the conventional cell.", "The remaining notes are on the crystal's structure and ground state.", "r²SCAN puts Cu's and Ag's filled d levels too high, so such a compound's gap is typically 0.8 to 1.5 eV too narrow, and can close."], "values": {"r²SCAN_gap_without_the_coupling_eV": 2.22, "r²SCAN_gap_with_the_coupling_eV": 2.19, "valence_top_at": "near k = (0.48, 0.29, 0.29)", "conduction_bottom_at": "Γ", "valence_spin_splitting_meV": 0, "valence_spin_splitting_coefficient_α_eV_Å": 0, "conduction_spin_splitting_meV": 0, "conduction_spin_splitting_coefficient_α_eV_Å": 0}, "measured": ["Measured: band gap 3.72 eV (powder, diffuse reflectance)."], "structure": {"cell": {"a": 4.823, "b": 10.358, "c": 6.982, "beta": 90.37}, "sites": [["Ag", "4e", 0.2227, 0.2493, 0.4034], ["Ag", "4e", 0.2303, 0.5846, 0.3729], ["Se", "4e", 0.2507, 0.5925, 0.8426], ["O", "4e", 0.1041, 0.1066, 0.6442], ["O", "4e", 0.273, 0.0344, 0.1869], ["O", "4e", 0.3118, 0.7188, 0.6885]], "relaxed_in": "r²SCAN", "starting_structure": "a measured one from the Crystallography Open Database"}, "ground_state": {"method": "r²SCAN", "program": "dft", "energy_above_hull_meV_per_atom": 0, "magnetic_order": "none"}, "notes_on_the_results": {"notes": ["Without the coupling, neither edge is a threefold level that lies clear of the other bands, so no split-off energy is given."]}, "run_times": {"this_property": ["r²SCAN+SOC single point with band energies (24 atoms, 36 k-points, with a search for the band edges over many further k-points): 31 s on 16 vCPUs (AMD EPYC)."]}}